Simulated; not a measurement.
{"formula": "KScO2", "space_group": "R-3m", "property": "point defect", "of": {"defect": "interstitial Sc"}, "method": {"name": "r²SCAN supercell at one k-point, searched from several starting structures in PBEsol, relaxed in VASP, given its energies by single points in our DFT code, corrected for its size, and set against HSE06's band edges", "program": "VASP 6.6.1 for the supercells' structures, with our DFT code for their energies, our DFT code for the band edges and the permittivity, and pydefect 0.10.1 for the correction", "known_error": "This sort of defect wasn't checked systematically, but donors' levels deeper than 0.1 eV were 0.4 eV from measured ones on average, and anion vacancies' 0.6 eV; formation energies were 0.5 eV off for Schottky and Frenkel pairs, nearly all in halides, and a like calculation of neutral oxygen vacancies was 0.8 eV off. All those tests but the oxygen vacancies' had VASP's energies for the supercells, and not our DFT code's. The cells weren't relaxed again in our DFT code, which would usually change the energies only slightly. A capture's relaxation and emission peak are more sensitive to that."}, "notes": ["Charges from +3 to +1 were calculated, in a supercell of 64 atoms whose images lie 9.6 Å apart. There, at one mean-value k-point, away from Γ, VASP relaxed ten defect structures with PBEsol, and then, with r²SCAN, the best at each charge that the defect held. A relaxation stops, often at its first step in the second functional, once it is predicted to gain under 4 meV more in the first or 8 meV in the second, and that gain is counted. One that runs out of steps may have up to 50 meV left. The size correction (after Kumagai and Oba) uses a static permittivity of 8.4 to 19.0 by axis.", "Where Sc has a partly filled d or f shell, its levels are less sure, since r²SCAN misplaces such a shell.", "The remaining notes are on the crystal's structure and ground state.", "The gap in r²SCAN is typically 20 to 30% too narrow, by our tests."], "caution": "Some of these results are doubtful; see the notes after them.", "values": {"host_band_gap_eV": 5.36, "stable_charges": [3, 1], "further_charges_may_be_stable": true, "transition_levels": [{"charges": "+3/+1", "above_valence_band_eV": 3.95, "below_conduction_band_eV": 1.42}], "formation_energy_with_fermi_level_at_valence_band_top_eV": {"+3": -4.72, "+2": -0.48, "+1": 3.17}, "formation_energy_with_fermi_level_in_mid_gap_eV": 3.32, "growth_for_these_energies": {"favours_the_defect": "most", "chemical_potentials_from_elements_at_0_K_eV": {"Sc": -2.28}, "in_equilibrium_with": ["elemental K", "solid Sc₂O₃ from the Materials Project"]}, "opposite_growth": {"chemical_potentials_from_elements_at_0_K_eV": {"Sc": -8.6}, "in_equilibrium_with": ["O₂ gas at 1000 K and 1 bar", "solid K₁₄Sc₄O₁₃ (structure by analogy)"], "adds_to_formation_energy_eV": 6.32}, "capture_of_a_carrier": {"charge_before": 1, "captures": "hole", "zero_phonon_line_eV": 3.65, "relaxation_energy_eV": 0.91, "mean_phonon_energy_meV": 52, "huang_rhys_factor": null, "classical_barrier_to_nonradiative_capture_eV": null, "emission_peak_if_radiative_eV": 2.74, "emission_width_at_300_K_eV": 0.58}}, "structure": {"cell": {"a": 3.213, "c": 18.314}, "sites": [["K", "3a", 0, 0, 0], ["Sc", "3b", 0, 0, 0.5], ["O", "6c", 0, 0, 0.226]], "relaxed_in": "r²SCAN", "starting_structure": "a calculated one from the Materials Project"}, "ground_state": {"method": "r²SCAN", "program": "our DFT code", "energy_above_hull_meV_per_atom": 0, "magnetic_order": "none"}, "notes_on_the_results": {"notes": ["Aligned by the mean electrostatic potential, HSE06's valence-band top lies 0.71 eV below r²SCAN's, and its conduction-band bottom 0.48 eV above r²SCAN's, whose gap is 4.18 eV with the supercell's settings. Unless it is said below, a deep level stays put while those edges move, so its depth changes by that edge's shift.", "The formation energies and levels are from single points in our DFT code with r²SCAN, at the same k-point, on the structures that VASP relaxed: the perfect cell's and the defect's at charges of +3, +2 and +1. The elements' energies are our DFT code's too, as the chemical potentials are. The structures, the spins, the orbitals that decide which states count, the band masses and the relaxation that follows a capture are VASP's. So are r²SCAN's own gap and band edges above, and the energy by which the perfect crystal traps a carrier, which therefore compares only roughly with the energies here.", "The level (+3/+1) takes more than one electron at once (negative U), and there the charge +2 lies 0.30 eV higher. It isn't known whether the defect can turn negative.", "At a charge of +3, it has 4 O at 1.98 to 2.10 Å. At a charge of +1, it has 3 O at 1.98 Å, and one Sc atom has moved 1.3 Å away from it.", "From its element at 0 K, whatever else that would form, it costs 2.28 eV less.", "At a charge of +1 the defect can capture a hole from the valence-band top, which frees 3.65 eV. The atoms then move, by 10.5 amu^½ Å in mass-weighted distance, and give 0.91 eV to phonons, so the emission peaks at 2.74 eV. Of that relaxation, 0.45 eV is the correction for the cell's size, mostly for the ions' polarisation beyond it. The motion and its forces are only those within the cell. By the forces that set off that motion, the phonons' mean energy is 52 meV. That makes the band 0.51 eV wide at half its height in the cold, and 0.58 eV at 300 K. The classical barrier to capture and the Huang–Rhys factor are too sensitive to the small forces that were left on the initial structure to be given. Any error in HSE06's gap passes into these energies. This capture is at the level (+2/+1), 3.65 eV above the valence-band top and 1.72 eV below the conduction-band bottom. That isn't among the levels above, since the state at a charge of +2 misses being stable by 0.30 eV where it comes nearest. In that state, with one unpaired electron and 83% of the atoms' spin on two Sc, it has 4 O at 2.00 to 2.31 Å. Stiff modes rule the phonons' mean energy, and far softer ones the atoms' motion, so a Huang–Rhys factor made from that energy couldn't be trusted. The hole is taken from its band's edge, though by this method it first traps itself in this crystal, by 0.43 eV, which would lower the zero-phonon line by as much. In our tests in GaN, this method's emission peaks were 0.15 to 0.9 eV too low.", "These further numbers aren't settled. With a calculated band mass of 0.8 free-electron masses, a hydrogen-like model would bind the electron at a charge of 0 by roughly 0.052 eV.", "No charge more negative than +1 was calculated. The defect may rearrange again to take more carriers, so which of those are stable isn't known.", "These numbers aren't settled, and are only for information. With the Fermi level at the valence-band top, the formation energy came out at 8.48 eV or less at a charge of 0. A bound isn't a run's energy, but that of the next charge with a weakly bound carrier added.", "O₂ is taken as no richer than at 1000 K and 1 bar, and all else is at 0 K. With the Fermi level less than 1.57 eV above the valence-band top its energy is below zero, so it would form until it had pushed the Fermi level back.", "The size correction reaches 1.6 eV, so the energy at a charge of +3 is less sure. Each charge's spin was chosen at a k-point that splits degenerate levels, and in PBEsol unless another came close there, so a higher one may be the true one. Only its likeliest places were calculated, so a lower one may have been missed. Only the nearest neighbours are listed, so longer bonds may be left out. HSE06 often makes so wide a gap too narrow, by a few tenths of an eV or, in the widest, by over 2 eV, so levels may lie further from one edge or both than is given, and one just inside the true gap may be missed. The edges' error also passes into the formation energies of charged states, and of those with a shallow or localised carrier."]}, "run_times": {"this_property": ["Our DFT code, r²SCAN single point (4 atoms, 196 k-points): 2 s on 4 vCPUs (AMD EPYC).", "Our DFT code, HSE06 single point with band energies (4 atoms, 100 k-points, bands at 4 k-points): 77 s on 16 vCPUs (Intel Xeon).", "Our DFT code, r²SCAN single point with band energies (4 atoms, 432 k-points, bands at 4 k-points): 4 s on 4 vCPUs (AMD EPYC).", "Our DFT code, r²SCAN DFPT Γ-point phonons, permittivity and Born charges with their ground state (4 atoms, 196 k-points, further k-points of its own for the field's response): 13 s on 4 vCPUs (AMD EPYC).", "pydefect, finite-size charge corrections, 15 runs: 2 to 3 s each on 4 vCPUs (AMD EPYC), summing to 37 s.", "Our DFT code, r²SCAN single point, 4 runs (1 k-point): from 16 s (64 atoms) to 40 s (65 atoms, spin-polarised, charged cell) on 4 vCPUs (Intel Xeon), summing to 1.8 min.", "Its runs, timed or not, include those on the perfect crystal, and any on an element, but not those behind its hull of competing phases."]}}